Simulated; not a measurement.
{"material": "amorphous Si₇₀La₂₁B₉ oxynitride with 41% N", "family": "silicate glasses and oxynitrides", "design": {"base": "Si", "second": "B", "second_percent": 9, "third": "La", "third_percent": 21, "fourth": null, "fourth_percent": 0, "nitrogen": 41}, "nominal_atomic_percent": {"B": 3.55, "La": 8.28, "N": 24.83, "O": 35.73, "Si": 27.61}, "method": "One cell of this glass, which learned potentials quenched from the melt and DFT then relaxed. One cell's values scatter about the glass's. Springs kept the hot anions from pairing. So fast a quench leaves more disorder than a real glass has, and the composition may really crystallise or unmix. VASP then calculated the cells in r²SCAN+rVV10 at one k-point, without spin. A cell counts as relaxed if no force is over 0.15 eV/Å. A learned potential proposes how the ions follow a strain or a field, and directions in which it slides are pinned. That can leave one cell's modulus a fifth too high. The moduli are Voigt's averages, an upper bound. Neighbours are counted within 1.32 times the cation's usual distance to its three nearest anions, and their means are over the cations. The mean bond length averages each kind of bond's median. The formation energy is from the elements' crystals and molecules, whose runs had their own cutoff and k-meshes, with no correction. The electrons' responses are plain r²SCAN's. The spectrum is of independent electrons on a finer mesh, with the empty bands raised by HSE06's shift. Tauc's line is fitted where α is 30,000 to 200,000 per cm, and no gap is given where it ends well below the cells' lowest transitions. The index is at 633 nm, from ε∞ in a finite field, with that spectrum's dispersion.", "check_against_measurements": {"summary": "Against measurements on dense films and bulk glasses of oxides and oxynitrides, this method's mean error, and its root-mean-square error in a change, were: density 1% low and 5% (45 cases); Young's modulus 18% low and 21% (29 cases); index 1% high and 3% (34 cases); dielectric constant κ 3% low and 37% (76 cases); Tauc gap 13% low and 23% (31 cases, and 1 with no value). Over amorphous materials of all sorts, they were 1% high and 2% for 50 bond lengths, and 1% high and 13% for 53 coordination numbers. No formation energy or thermal conductivity was compared.", "properties": {"density": {"bar": "met", "least_change_taken_as_resolved": "12%"}, "Young's modulus": {"bar": "missed, with an error in a change of 21% (23% among films), against a bar of 11% and 64% for predicting no change", "least_change_taken_as_resolved": "26%"}, "refractive index": {"bar": "missed, with an error in a change of 4.1% among films, against a bar of 3.5% and 19% for predicting no change", "least_change_taken_as_resolved": "7%"}, "dielectric constant κ": {"bar": "missed, with an error in a change of 37% (45% among films), against a bar of 15% and 90% for predicting no change", "least_change_taken_as_resolved": "57%"}, "Tauc gap": {"bar": "missed, with an error in a change of 23%, against a bar of 9% and 39% for predicting no change", "least_change_taken_as_resolved": "26%"}, "mean bond length": {"bar": "missed, with an error in a change of 2.7% among films, against a bar of 2% and 22% for predicting no change", "least_change_taken_as_resolved": "4%"}, "mean coordination number": {"bar": "missed, with an error in a change of 13% (15% among films), against a bar of 10% and 69% for predicting no change", "least_change_taken_as_resolved": "17%"}}}, "atoms_in_the_cell": {"B": 4, "La": 8, "N": 26, "O": 37, "Si": 29}, "density_g_per_cm3": 3.645, "youngs_modulus_gpa": 114.325, "mean_coordination": 4.317, "mean_bond_length_angstrom": 1.907, "formation_energy_ev_per_atom": -2.287, "static_dielectric_constant": 10.542, "refractive_index": 1.853, "tauc_gap_ev": 4.603, "bulk_modulus_gpa": 87.097, "shear_modulus_gpa": 44.615, "electronic_dielectric_constant": 3.355, "hse06_gap_between_levels_at_gamma_ev": 4.26, "failures": [], "structure_from_the_learned_potential": {"cubic_cell_side_angstrom": 11.012, "positions_angstrom": {"B": [[2.606, 0.566, 6.621], [6.243, 3.403, 7.255], [8.977, 1.523, 2.615], [2.985, 10.861, 0.519]], "La": [[3.462, 10.196, 3.531], [0.905, 1.523, 1.558], [10.32, 6.629, 10.022], [10.185, 8.734, 3.106], [2.336, 3.62, 9.966], [7.364, 9.743, 1.476], [3.704, 6.093, 7.403], [0.275, 4.586, 2.812]], "N": [[3.383, 0.803, 1.449], [5.069, 2.952, 2.363], [7.482, 3.976, 7.851], [4.022, 7.712, 9.748], [10.473, 4.815, 7.224], [2.315, 10.708, 5.508], [2.365, 7.591, 1.021], [9.1, 2.592, 6.084], [5.873, 0.948, 0.421], [2.34, 4.04, 7.225], [3.649, 10.457, 10.312], [10.967, 6.587, 4.767], [6.937, 5.016, 1.521], [3.723, 1.477, 6.876], [4.446, 7.815, 3.057], [6.416, 2.054, 6.7], [9.996, 2.353, 3.289], [8.281, 0.255, 10.671], [1.443, 0.464, 7.516], [10.67, 8.449, 0.841], [4.114, 5.84, 0.908], [5.781, 10.353, 6.426], [4.988, 4.035, 7.285], [8.557, 5.429, 5.801], [7.826, 2.172, 1.885], [6.589, 9.271, 3.928]], "O": [[1.381, 8.583, 3.765], [8.478, 5.494, 9.761], [2.27, 6.155, 3.311], [9.165, 0.14, 2.481], [10.51, 0.29, 9.295], [5.512, 0.568, 8.706], [6.086, 9.54, 10.311], [0.323, 2.694, 8.309], [0.866, 3.662, 0.817], [10.732, 0.555, 5.192], [8.207, 7.605, 1.866], [10.781, 9.464, 6.538], [5.042, 7.892, 5.796], [6.011, 8.058, 8.17], [3.686, 9.273, 7.786], [4.159, 2.834, 10.792], [8.212, 9.018, 6.096], [2.308, 2.764, 3.005], [1.808, 10.202, 0.986], [8.837, 5.552, 3.278], [9.827, 7.294, 7.325], [3.825, 3.549, 4.945], [2.087, 5.984, 9.762], [1.548, 1.43, 10.198], [6.532, 6.459, 4.276], [7.036, 3.882, 4.008], [2.413, 7.035, 5.884], [6.353, 7.139, 10.934], [4.289, 1.12, 4.078], [0.551, 3.068, 5.455], [5.89, 4.885, 9.98], [8.396, 0.578, 7.822], [7.897, 0.416, 5.197], [9.803, 5.61, 1.041], [9.034, 9.298, 8.707], [7.61, 2.941, 10.315], [1.585, 8.827, 9.785]], "Si": [[3.692, 3.195, 6.546], [3.127, 9.152, 9.336], [5.678, 7.835, 4.184], [3.824, 2.591, 3.624], [3.376, 6.847, 2.245], [5.28, 10.998, 10.151], [7.666, 5.334, 4.4], [7.393, 4.341, 9.504], [8.399, 5.99, 1.758], [8.959, 10.912, 9.2], [4.584, 1.954, 1.039], [0.729, 1.184, 8.843], [0.722, 3.662, 7.007], [10.314, 2.115, 4.932], [0.738, 10.705, 6.145], [1.222, 8.752, 0.461], [5.693, 8.045, 9.782], [9.415, 8.858, 7.172], [7.968, 1.417, 6.495], [1.553, 7.142, 4.553], [7.113, 10.02, 5.332], [6.716, 3.458, 2.453], [5.29, 0.866, 7.108], [5.137, 8.935, 7.042], [10.096, 6.147, 6.136], [7.496, 1.622, 0.234], [8.864, 4.114, 6.854], [3.107, 6.712, 10.794], [5.771, 5.632, 0.426]]}}, "structure_relaxed_by_dft": {"cubic_cell_side_angstrom": 11.005, "positions_angstrom": {"B": [[2.603, 0.567, 6.611], [6.235, 3.397, 7.258], [8.982, 1.535, 2.616], [2.994, 10.848, 0.532]], "La": [[3.48, 10.204, 3.55], [0.931, 1.513, 1.576], [10.298, 6.665, 10.009], [10.183, 8.695, 3.089], [2.32, 3.596, 9.949], [7.373, 9.75, 1.473], [3.705, 6.093, 7.414], [0.273, 4.593, 2.811]], "N": [[3.394, 0.797, 1.465], [5.073, 2.956, 2.361], [7.477, 3.971, 7.853], [4.015, 7.712, 9.748], [10.474, 4.809, 7.228], [2.295, 10.709, 5.489], [2.334, 7.565, 1.019], [9.101, 2.591, 6.085], [5.874, 0.947, 0.417], [2.344, 4.046, 7.234], [3.651, 10.452, 10.311], [10.968, 6.566, 4.76], [6.938, 5.01, 1.519], [3.712, 1.482, 6.859], [4.442, 7.828, 3.032], [6.41, 2.061, 6.679], [10.003, 2.367, 3.293], [8.271, 0.258, 10.656], [1.458, 0.428, 7.527], [10.644, 8.475, 0.832], [4.113, 5.838, 0.912], [5.772, 10.351, 6.412], [4.978, 4.03, 7.305], [8.552, 5.419, 5.799], [7.826, 2.171, 1.887], [6.579, 9.273, 3.909]], "O": [[1.384, 8.574, 3.764], [8.464, 5.508, 9.771], [2.273, 6.146, 3.323], [9.19, 0.15, 2.47], [10.494, 0.262, 9.248], [5.497, 0.583, 8.691], [6.086, 9.539, 10.283], [0.331, 2.671, 8.304], [0.871, 3.648, 0.819], [10.716, 0.553, 5.208], [8.172, 7.6, 1.836], [10.759, 9.454, 6.553], [5.032, 7.895, 5.772], [5.994, 8.043, 8.151], [3.678, 9.266, 7.777], [4.153, 2.837, 10.788], [8.186, 9.001, 6.092], [2.316, 2.747, 3.021], [1.828, 10.181, 1.025], [8.833, 5.571, 3.273], [9.812, 7.281, 7.321], [3.838, 3.567, 4.944], [2.096, 5.966, 9.738], [1.543, 1.395, 10.205], [6.525, 6.458, 4.263], [7.044, 3.877, 4.012], [2.417, 7.053, 5.895], [6.35, 7.137, 10.923], [4.333, 1.13, 4.089], [0.565, 3.061, 5.46], [5.875, 4.887, 9.967], [8.374, 0.559, 7.802], [7.889, 0.419, 5.178], [9.817, 5.634, 1.048], [8.996, 9.272, 8.708], [7.6, 2.958, 10.324], [1.577, 8.828, 9.785]], "Si": [[3.691, 3.203, 6.543], [3.119, 9.153, 9.33], [5.671, 7.832, 4.162], [3.842, 2.597, 3.629], [3.368, 6.844, 2.241], [5.278, 11.002, 10.138], [7.664, 5.334, 4.399], [7.382, 4.35, 9.499], [8.391, 5.989, 1.745], [8.939, 10.896, 9.185], [4.584, 1.953, 1.041], [0.73, 1.156, 8.839], [0.728, 3.66, 7.01], [10.314, 2.115, 4.935], [0.734, 10.687, 6.152], [1.216, 8.751, 0.472], [5.688, 8.038, 9.77], [9.389, 8.842, 7.169], [7.961, 1.419, 6.482], [1.556, 7.133, 4.558], [7.104, 10.016, 5.318], [6.72, 3.457, 2.457], [5.283, 0.877, 7.091], [5.127, 8.932, 7.025], [10.093, 6.133, 6.132], [7.496, 1.628, 0.232], [8.861, 4.11, 6.861], [3.099, 6.699, 10.788], [5.766, 5.627, 0.428]]}}, "run_times": ["melt and quench on the learned potential PET-MAD-S 1.6 (with VASP's single points, to correct its pressure), 6 runs (99 to 104 atoms): 4,836 to 9,850 s each on 4 vCPUs (AMD EPYC, Intel Xeon).", "r²SCAN+rVV10 relaxation in VASP, 6 runs (99 to 104 atoms): 398 to 1,307 s each on 16 vCPUs (AMD EPYC).", "r²SCAN response to a field in VASP, 4 runs (99 to 104 atoms): 1,143 to 3,416 s each on 16 vCPUs (AMD EPYC, Intel Xeon).", "r²SCAN+rVV10 force constants in VASP, 4 runs (99 to 104 atoms): 534 to 1,429 s each on 16 vCPUs (AMD EPYC, Intel Xeon).", "r²SCAN+rVV10 elastic constants in VASP, 6 runs (99 to 104 atoms): 1,136 to 1,388 s each on 16 vCPUs (AMD EPYC, Intel Xeon).", "HSE06 levels in VASP, 4 runs (99 to 104 atoms): 114 to 278 s each on 16 vCPUs (AMD EPYC, Intel Xeon).", "r²SCAN optical spectrum in VASP, 4 runs (99 to 104 atoms): 421 to 641 s each on 16 vCPUs (AMD EPYC, Intel Xeon)."]}